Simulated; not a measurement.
{"formula": "CuZnNiF6", "space_group": "P4_2nm", "property": "dielectric response", "method": {"name": "r²SCAN+U (U = 2.4 eV on Ni) finite displacements for the vibrations and the Born charges, by forces and Berry phases, and HSE06 perturbation theory for the electronic permittivity, at 0 K, in its magnetic order", "program": "dft", "known_error": "In our tests of this method on magnetic insulators in which HSE06 gave a value, most of them with a U, the electronic permittivity was typically 5% from the measured one (12 crystals, whose mean errors reached 10%), and the static one typically 7% (15, many measured at room temperature, whose mean errors reached 21%)."}, "notes": ["Perturbation theory here doesn't take r²SCAN with spin, so the electronic permittivity is HSE06's, on the same structure.", "The indices and the reflectance, at normal incidence, hold well below the gap and above the vibrations, and the polarisability is by Clausius and Mossotti's relation. A single permittivity is a mean over directions, and the single index and the reflectance follow from the mean electronic permittivity. The principal indices are listed lowest first, and the birefringence is their spread.", "Tensors have x along a and y in the plane of a and b, and a Born tensor is that of the atom at its site's listed position, with a row for each direction of the field. An element's sites are numbered in the structure's order.", "The listed frequencies are harmonic, at Γ and transverse, with each degenerate set given once. Stability away from Γ wasn't calculated.", "The remaining notes are on the crystal's structure and ground state.", "r²SCAN+U can choose the wrong magnetic order, or give one to a crystal that really has none."], "caution": "Some of these results are doubtful; see the notes after them.", "structure": {"cell": {"a": 4.611, "c": 9.516}, "sites": [["Cu", "2a", 0, 0, 0], ["Zn", "2a", 0, 0, 0.3319], ["Ni", "2a", 0, 0, 0.6667], ["F", "4c", 0.1979, 0.1979, 0.829], ["F", "4c", 0.2048, 0.2048, 0.5016], ["F", "4c", 0.1999, 0.1999, 0.1683]], "relaxed_in": "r²SCAN+U (U = 2.4 eV on Ni)", "starting_structure": "a calculated one from the Alexandria database"}, "values": {"static_permittivity": 6.12, "electronic_permittivity": 2.44, "ionic_permittivity": 3.68, "refractive_index": 1.56, "principal_refractive_indices": [1.556, 1.556, 1.569], "birefringence": 0.013, "reflectance_below_the_gap": 0.048, "electronic_polarisability_Å3_per_formula_unit": 7.82, "static_permittivity_tensor": [[6.31, 0, 0], [0, 6.31, 0], [0, 0, 5.72]], "electronic_permittivity_tensor": [[2.42, 0, 0], [0, 2.42, 0], [0, 0, 2.46]], "born_charges_e": [{"site": "Cu", "mean": 2.2, "tensor": [[2.21, -0.28, 0], [-0.28, 2.21, 0], [0, 0, 2.18]]}, {"site": "Zn", "mean": 2.34, "tensor": [[2.3, -0.11, 0], [-0.11, 2.3, 0], [0, 0, 2.42]]}, {"site": "Ni", "mean": 2.17, "tensor": [[2.13, -0.15, 0], [-0.15, 2.13, 0], [0, 0, 2.23]]}, {"site": "F1", "mean": -1.11, "tensor": [[-1.06, -0.42, -0.04], [-0.42, -1.06, -0.04], [-0.04, -0.04, -1.22]]}, {"site": "F2", "mean": -1.12, "tensor": [[-1.15, -0.56, 0], [-0.56, -1.15, 0], [0.02, 0.02, -1.05]]}, {"site": "F3", "mean": -1.12, "tensor": [[-1.11, -0.46, -0.03], [-0.46, -1.11, -0.03], [0.02, 0.02, -1.15]]}], "infrared_active_frequencies_cm-1": [57, 98, 133, 177, 189, 201, 207, 224, 238, 254, 268, 294, 321, 324, 349, 371, 391, 408, 419, 435, 493, 518], "permittivity_that_each_adds": [0.01, 0.0, 0.26, 0.49, 0.01, 0.85, 0.01, 0.13, 0.05, 0.0, 0.0, 0.0, 0.89, 0.01, 0.05, 0.01, 0.0, 0.07, 0.18, 0.66, 0.0, 0.0], "other_optical_frequencies_cm-1": [61, 128, 148, 159, 197, 205, 227, 230, 258, 358, 381, 404, 458, 469, 536], "highest_polar_longitudinal_frequency_cm-1": 553}, "ground_state": {"method": "r²SCAN+U", "program": "dft", "energy_above_hull_meV_per_atom": 21, "magnetic_order": "ferrimagnetic", "kind_of_order_is_decided_in_this_method": false}, "notes_on_the_results": {"notes": ["Of the 3.68 that the ions add to the mean permittivity, 0.89 comes from the vibration at 321 cm⁻¹ (kinetic energy 62% F, 21% Ni and 14% Cu), 0.85 from that at 201 cm⁻¹ (67% F and 27% Cu) and 0.66 from that at 435 cm⁻¹ (76% F and 20% Ni). The lowest vibration that adds 0.1 or more is at 133 cm⁻¹ (54% F, 31% Zn and 12% Ni), and adds 0.26. The polar vibrations' mean frequency, weighted by what each adds and taken over inverse squares, is 230 cm⁻¹.", "The lowest optical vibration's kinetic energy is 51% F, 30% Zn and 19% Ni, and the highest one's 99% F.", "In this method a strain lowers the structure's energy, so it is mechanically unstable, and these values are for it undistorted.", "Where the gap without exact exchange is narrow or closed, as it is here, HSE06's electronic permittivity can be far off.", "For comparison, the crystal was relaxed again and calculated wholly in PBEsol, with a U of 7 eV on Cu and 6.2 eV on Ni. Its volume there is 0.5% larger. Its gap on the k-mesh is then 2.50 eV. That gives a mean electronic permittivity of 2.76 and a static one of 6.64, with the lowest vibration at 36 cm⁻¹. That relaxation, and any run in PBEsol with phonons or Berry phases, count in this record's times, but not in its values.", "The remaining notes are on the crystal's structure and ground state.", "The magnetic order is undecided, since the lowest states are too close to rank with confidence.", "The crystal has moments on Cu, which has no U, and in our tests on such compounds the gap in r²SCAN+U was typically a third of HSE06's."]}, "run_times": {"this_property": ["r²SCAN+U finite-difference Γ-point phonons with their ground state (18 atoms, 128 k-points, spin-polarised): 5.5 min on 16 vCPUs (Intel Xeon).", "r²SCAN+U single point with Berry-phase polarisation, 22 runs (18 atoms, 256 k-points, spin-polarised): 21 to 74 s each on 16 vCPUs, summing to 17 min.", "HSE06 single point (18 atoms, 75 k-points, spin-polarised): 99 s on 16 vCPUs (Intel Xeon).", "HSE06 DFPT permittivity and Born charges with their ground state (18 atoms, 75 k-points, further k-points of its own for the field's response, spin-polarised): 6.2 min on 32 vCPUs (Intel Xeon).", "PBEsol+U single point, 5 runs (18 atoms, spin-polarised): from 14 s (32 k-points, light settings) to 45 s (192 k-points) on 4 vCPUs (AMD EPYC), summing to 1.8 min.", "PBEsol+U search for the lowest filling of the orbitals, 2 runs (18 atoms, 16 k-points, spin-polarised, light settings): 12 to 36 s each on 4 vCPUs (AMD EPYC).", "PBEsol+U relaxation (18 atoms, 75 k-points, spin-polarised, 5 steps): 23 s on 4 vCPUs (AMD EPYC).", "PBEsol+U single point with band energies (18 atoms, 192 k-points, bands at 60 k-points, spin-polarised): 25 s on 16 vCPUs (AMD EPYC).", "PBEsol+U single point with band energies (18 atoms, 192 k-points, bands at 18 k-points, spin-polarised): 55 s on 4 vCPUs (AMD EPYC).", "PBEsol+U DFPT Γ-point phonons, permittivity and Born charges with their ground state (18 atoms, 64 k-points, further k-points of its own for the field's response, spin-polarised): 73 s on 16 vCPUs (Intel Xeon).", "Together these used 10 vCPU-hours."]}}